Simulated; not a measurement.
{"formula": "MgPd3As2", "space_group": "C2/m", "property": "Bader charges", "method": {"name": "r²SCAN, with Bader's analysis of the density", "program": "our DFT code", "known_error": "In our tests on over 100 crystals, our DFT code's and VASP's mean charges of an element differed by 0.01 e in the median, and by about 0.3 e at most, in perchlorates, where our DFT code's match a calculation with all the electrons."}, "notes": ["Sites are numbered by element in the order of the structure's list, and are given only where an element's atoms differ by 0.05 e or more.", "A Bader charge is not an oxidation state: in a salt it's usually smaller, and in an alloy it also counts how the atoms share the space.", "Our own script averages the atoms' charges, and gives any maximum of the density on a bond between two like atoms of a non-metal or metalloid to those atoms.", "Electrons between the atoms, as in an electride, count as an atom's unless the density has a maximum there."], "values": {"mean_charges_e": {"Mg": 1.64, "Pd": -0.34, "As": -0.31}, "charges_of_unlike_sites_e": {"Pd1": -0.2, "Pd2": -0.21, "Pd3": -0.41, "Pd4": -0.37, "Pd5": -0.44, "As1": -0.17, "As2": -0.25, "As3": -0.5}, "mean_basin_volumes_Å3": {"Mg": 6.9, "Pd": 18.8, "As": 19.8}}, "structure": {"cell": {"a": 16.867, "b": 3.815, "c": 10.013, "beta": 106.88}, "sites": [["Mg", "2a", 0, 0, 0], ["Mg", "4i", 0.1644, 0, 0.7094], ["Pd", "2d", 0, 0.5, 0.5], ["Pd", "4i", 0.0467, 0, 0.3178], ["Pd", "4i", 0.2265, 0, 0.3812], ["Pd", "4i", 0.3172, 0, 0.0478], ["Pd", "4i", 0.3967, 0, 0.8326], ["As", "4i", 0.1912, 0, 0.1273], ["As", "4i", 0.3634, 0, 0.5424], ["As", "4i", 0.452, 0, 0.2277]], "relaxed_in": "r²SCAN", "starting_structure": "a calculated one from the Alexandria database"}, "ground_state": {"method": "r²SCAN", "program": "our DFT code", "energy_above_hull_meV_per_atom": 63, "magnetic_order": "none"}, "run_times": {"this_property": ["Our DFT code, r²SCAN single point with Bader charges (18 atoms, 375 k-points): 64 s on 16 vCPUs (Intel Xeon)."]}}